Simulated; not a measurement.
{"formula": "Ra2B5O9I", "space_group": "Pnn2", "property": "point defect", "of": {"defect": "interstitial H"}, "method": {"name": "HSE06 supercell at one k-point, with the atoms held where r²SCAN left them after a search in PBEsol, and corrected for its size", "program": "VASP 6.6.1, with our DFT code for the band gap and the permittivities, and pydefect 0.10.1 for the correction", "known_error": "Hydrogen's levels were 0.09 eV from measured ones on average in eight semiconductors, though in wide gaps it came out deep where a shallow state is also seen."}, "notes": ["Charges from +1 to −1 were calculated, in a supercell of 136 atoms whose images lie 13.5 Å apart. There, at one mean-value k-point, away from Γ, VASP relaxed eleven defect structures with PBEsol, and then, with r²SCAN, the best at each charge that the defect held. A relaxation stops, often at its first step in the second functional, once it is predicted to gain under 4 meV more in the first or 8 meV in the second, and that gain is counted. One that runs out of steps may have up to 50 meV left. The size correction (after Kumagai and Oba) uses a static permittivity of 6.8 to 7.4 by axis.", "Only its likeliest places were calculated, so a lower one may have been missed. Only the nearest neighbours are listed, so longer bonds may be left out.", "The remaining notes are on the crystal's structure and ground state.", "Nearly all the compounds of Ra from which the hull is built are copies of like elements' compounds, so a missing competing phase is likelier than usual.", "The gap in r²SCAN is typically 20 to 30% too narrow, by our tests.", "With spin–orbit coupling a gap in r²SCAN is usually too narrow, so it needn't be nearer the real one than the gap without."], "caution": "Some of these results are doubtful; see the notes after them.", "structure": {"cell": {"a": 12.027, "b": 11.881, "c": 6.745}, "sites": [["Ra", "4c", 0.0218, 0.2125, 0], ["Ra", "4c", 0.2235, 0.5451, 0.1549], ["B", "4c", 0.0477, 0.7324, 0.4697], ["B", "4c", 0.1763, 0.2963, 0.5], ["B", "4c", 0.216, 0.7156, 0.6782], ["B", "4c", 0.232, 0.8121, 0.3431], ["B", "4c", 0.2571, 0.9851, 0.1334], ["O", "4c", 0.062, 0.2763, 0.418], ["O", "4c", 0.0923, 0.7193, 0.654], ["O", "4c", 0.1212, 0.7542, 0.3134], ["O", "4c", 0.1851, 0.2625, 0.7092], ["O", "4c", 0.1997, 0.4193, 0.4837], ["O", "4c", 0.2168, 0.9342, 0.3009], ["O", "4c", 0.2417, 0.7301, 0.8853], ["O", "4c", 0.2432, 0.0989, 0.0977], ["O", "4c", 0.2326, 0.3, 0.0496], ["I", "2a", 0, 0, 0.6393], ["I", "2b", 0, 0.5, -0.1325]], "relaxed_in": "r²SCAN", "starting_structure": "a guess, made by putting other elements into a known structure and scaling its cell"}, "values": {"host_band_gap_eV": 5.35, "stable_charges": [1, -1], "transition_levels": [{"charges": "+1/-1", "above_valence_band_eV": 3.2, "below_conduction_band_eV": 2.15}]}, "ground_state": {"method": "r²SCAN", "program": "our DFT code", "energy_above_hull_meV_per_atom": 8, "magnetic_order": "none"}, "notes_on_the_results": {"notes": ["VASP then ran HSE06 on three of the defect's structures and on the perfect cell, with the atoms held. Those are the states that were stable in r²SCAN or might become so, and the hybrid hasn't tested any other charge. The valence-band top is the perfect cell's highest level, moved by r²SCAN's step from its k-point to the true top, and the gap of 5.3 eV is HSE06's by our DFT code. These values leave out spin–orbit coupling, which narrows the ground state's gap by 0.15 eV.", "As the Fermi level rises through the gap, the defect's charge goes from +1 to −1. (+1/−1) lies 3.20 eV above the valence-band top and 2.15 eV below the conduction-band bottom. It takes more than one electron at once (negative U), and there the charge 0 lies 1.28 eV higher.", "Counting from the valence-band top, the study from r²SCAN's energies, in the same gap, has (+1/−1) at 3.14 eV.", "At a charge of +1, it has 1 O at 0.98 Å, and one O atom has moved 1.1 Å towards it. At a charge of −1, it has 1 B at 1.26 Å.", "HSE06 often makes so wide a gap too narrow, by a few tenths of an eV or, in the widest, by over 2 eV, so levels may lie further from one edge or both than is given, and one just inside the true gap may be missed.", "The remaining notes are on the crystal's structure and ground state.", "The crystal's relaxation moved far from the starting structure.", "The ground state's band edges weren't searched for again with spin–orbit coupling, so its gap with that may be too wide."]}, "run_times": {"this_property": ["Our DFT code, r²SCAN single point (68 atoms, 12 k-points): 42 s on 16 vCPUs (Intel Xeon).", "Our DFT code, HSE06 single point with band energies (68 atoms, 4 k-points, bands at 1 k-point): 6.4 min on 32 vCPUs (Intel Xeon).", "Our DFT code, r²SCAN single point with band energies (68 atoms, 45 k-points, bands at 4 k-points): 2.2 min on 16 vCPUs (Intel Xeon).", "Our DFT code, r²SCAN DFPT Γ-point phonons, permittivity and Born charges with their ground state (68 atoms, 12 k-points, 96-point k-mesh for the field's response in a reduced basis): 90 min on 32 vCPUs (Intel Xeon).", "pydefect, finite-size charge corrections, 15 runs: 2 to 3 s each on 4 vCPUs, summing to 34 s.", "Its runs, timed or not, include those on the perfect crystal, and the semilocal search for the defect's structures."]}}